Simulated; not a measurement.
{"formula": "Tl(IO3)3", "space_group": "R-3", "property": "dielectric response", "method": {"name": "r²SCAN perturbation theory for the field, and r²SCAN+rVV10 finite displacements for the vibrations, at 0 K", "program": "dft", "known_error": "In our tests against measurements, in r²SCAN, electronic permittivities of main-group and closed-shell compounds were typically 4% too high (65 crystals), and static ones under 20 were 4% off (85, mostly measured at room temperature)."}, "notes": ["The indices and the reflectance, at normal incidence, hold well below the gap and above the vibrations, and the polarisability is by Clausius and Mossotti's relation. A single permittivity is a mean over directions, and the single index and the reflectance follow from the mean electronic permittivity. The principal indices are listed lowest first, and the birefringence is their spread.", "Tensors have x along a and y in the plane of a and b, and a Born tensor is that of the atom at its site's listed position, with a row for each direction of the field. An element's sites are numbered in the structure's order.", "The listed frequencies are harmonic, at Γ and transverse, with each degenerate set given once. Stability away from Γ wasn't calculated.", "The values leave out spin–orbit coupling.", "The remaining notes are on the crystal's structure and ground state.", "The gap in r²SCAN+rVV10 is typically 20 to 30% too narrow, by our tests."], "structure": {"cell": {"a": 9.829, "c": 14.155}, "sites": [["Tl", "6c", 0, 0, 0.1751], ["I", "18f", 0.0033, 0.2958, 0.5837], ["O", "18f", 0.0379, 0.1914, 0.2779], ["O", "18f", 0.0357, 0.7546, 0.5407], ["O", "18f", 0.0522, 0.2101, 0.9113]], "relaxed_in": "r²SCAN+rVV10", "starting_structure": "a calculated one from the Materials Project"}, "values": {"static_permittivity": 14.8, "electronic_permittivity": 4.34, "ionic_permittivity": 10.4, "refractive_index": 2.08, "principal_refractive_indices": [1.95, 2.147, 2.147], "birefringence": 0.197, "reflectance_below_the_gap": 0.124, "electronic_polarisability_Å3_per_formula_unit": 24.8, "static_permittivity_tensor": [[18.7, 0, 0], [0, 18.7, 0], [0, 0, 6.98]], "electronic_permittivity_tensor": [[4.61, 0, 0], [0, 4.61, 0], [0, 0, 3.8]], "born_charges_e": [{"site": "Tl", "mean": 4.05, "tensor": [[4.75, -0.43, 0], [0.43, 4.75, 0], [0, 0, 2.65]]}, {"site": "I", "mean": 3.99, "tensor": [[4.86, 1.05, -0.59], [0.4, 3.67, 0.85], [-0.83, 0.11, 3.45]]}, {"site": "O1", "mean": -1.95, "tensor": [[-1.85, 1.01, -0.04], [0.71, -2.64, -0.29], [-0.34, 0.22, -1.36]]}, {"site": "O2", "mean": -1.71, "tensor": [[-1.42, -0.55, -0.22], [-0.7, -1.76, -1.28], [-0.23, -0.42, -1.97]]}, {"site": "O3", "mean": -1.68, "tensor": [[-1.82, 0.68, 0.23], [1.5, -2.21, -0.47], [0.03, -0.25, -1.0]]}], "infrared_active_frequencies_cm-1": [62, 78, 82, 102, 119, 121, 143, 172, 200, 208, 254, 257, 321, 353, 363, 366, 393, 421, 680, 706, 729, 778, 787, 798], "permittivity_that_each_adds": [0.04, 5.44, 0.27, 0.83, 0.01, 0.74, 0.19, 0.36, 0.06, 0.2, 0.26, 0.01, 0.56, 0.2, 0.09, 0.03, 0.14, 0.03, 0.49, 0.12, 0.28, 0.05, 0.03, 0.01], "other_optical_frequencies_cm-1": [55, 57, 67, 88, 96, 124, 126, 138, 150, 172, 219, 220, 250, 266, 307, 357, 370, 379, 408, 413, 667, 713, 715, 736, 786, 805], "highest_polar_longitudinal_frequency_cm-1": 814}, "ground_state": {"method": "r²SCAN+rVV10", "program": "dft", "energy_above_hull_meV_per_atom": 0, "magnetic_order": "none"}, "notes_on_the_results": {"notes": ["Of the 10.4 that the ions add to the mean permittivity, 5.44 comes from the vibration at 78 cm⁻¹ (kinetic energy 35% Tl, 33% I and 32% O). The polar vibrations' mean frequency, weighted by what each adds and taken over inverse squares, is 97 cm⁻¹.", "The lowest optical vibration's kinetic energy is 65% I and 25% O, and the highest one's 91% O.", "The structure's symmetry forbids piezoelectricity."]}, "run_times": {"this_property": ["r²SCAN+rVV10 finite-difference Γ-point phonons with their ground state (26 atoms, 50 k-points): 5.8 min on 16 vCPUs (Intel Xeon).", "r²SCAN DFPT permittivity and Born charges with their ground state (26 atoms, 50 k-points, further k-points of its own for the field's response): 20 s on 16 vCPUs (AMD EPYC).", "Together these used 98 vCPU-minutes."]}}